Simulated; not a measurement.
{"step": "Si• + HF → Si–F + H", "site": "a dangling bond on Si, backed by three N", "place": "1.0 Å into the amorphous Si₃N₄ from interface 2, the N face, (000-1), of GaN under Si₃N₄", "stack": "Si₃N₄ on the polar faces of GaN", "series": ["a molecule that passivates one dangling bond and frees an H atom (at H168, a dangling bond on Si, backed by three N) in a stack of Si₃N₄ on the polar faces of GaN, by the molecule", "the step X• + HF → X–F + H (X is the site's own atom), at the dangling bonds in a stack of Si₃N₄ on the polar faces of GaN", "X• + HF → X–F + H (X is the site's own atom), at the dangling bond that H168 leaves in a stack of Si₃N₄ on the polar faces of Al₀.₂₅Ga₀.₇₅N, and in stacks of the same bonding, by the channel's share of Al"], "model": "The clean cell has 292 atoms and is 11.5 × 11.5 Å in the plane. It repeats 12 Å of GaN and 11 Å of amorphous Si₃N₄, with no vacuum. In the plane the GaN has r²SCAN's lattice constant (a = 3.184 Å). The film is one small network of about 3.0 g/cm³, which stands in for the glass. 10% of its atoms are H, which its band edges and permittivity leave out. Interface 1 has 13 Ga–N bonds to the film. Interface 2 has seven N–Si bonds to the film, with three threefold N atoms left unbonded to it. Both faces' bonding was chosen by counting electrons, to fill every bond and to offset the crystal's polarisation. In r²SCAN the highest filled level, which lies mostly on N in the film, is 0.4 eV over the channel's valence edge. The cell has one twofold N atom, five fourfold N atoms and one fivefold Si atom. The cell is one of 48 networks that were annealed by switching bonds under a model of springs, with 21 H atoms on chosen sorts of site. The learned potential PET-MAD relaxed the lowest, and r²SCAN chose among eight for a low energy, a clean gap, a small field in the channel and a usual density. The cell was aged until 47 anneals and pushes with PET-MAD proposed nothing that r²SCAN put 0.01 eV lower. r²SCAN then relaxed its atoms and its period. A real interface has many local structures, and this is only one.", "method": "Plane-wave PAW DFT in our DFT code, with waves that fade out about a cutoff of 510 eV and end at 561, the one k-point (¼, ¼, ¼) and 0.01 eV of Gaussian smearing. A model of springs sketched routes for this step, with its possible partners and the sides from which they meet. A learned potential followed those, and proposed 2 routes. The meta-GGA r²SCAN took a single point at each one's top, and relaxed the ends of each, with all atoms free in a fixed lattice. It ran a climbing-image nudged elastic band of five inner images on 1 of them. The screened hybrid HSE06 then relaxed that route's ends and band again. The values in the double range-separated hybrid HISS and the long-range corrected hybrid LC-ωPBE are single points on HSE06's structures. The values in r²SCAN+rVV10 and the GGA RPBE are single points on r²SCAN's structures. The periodic images of each stage's fitted dipole are removed by this study's own model of layered dielectrics. Every functional's start, top and end were solved with a search for lower electronic states. This is one step at one site of one model, and another mechanism can be lower. The energies have no vibrations, tunnelling or temperature.", "known_errors": "Against 10 measured activation energies of H₂'s reaction with dangling bonds and of the H's loss, with zero-point terms, HSE06 was 0.35 eV off on average (16% of their size). That missed our marks, but beat predicting no change between like cases. The others' mean misses were: HISS 0.36 eV (17%), r²SCAN 0.39 eV (18%). At the Si and Ge of a channel, its barriers counted from H₂ in the gas were on average 0.33 eV too low (21%), and its energies to free an H atom 0.48 eV too high (18%). Some of the measured barriers count from H₂ dissolved in the oxide, which could move that first error by 0.1 eV (6%) either way. Those are all in Si, SiGe, SiC or SiO₂, and no other material's, passivant's or step's energy was checked. In 162 cases drawn at random, a wider search from another seed found a top over 0.1 eV lower in r²SCAN for 11, by up to 1.05 eV (65% of its barrier). In 124 cases, VASP's r²SCAN barrier on the same structures differed by 0.01 eV on average (0.9%). A site alone was relaxed once from the clean stack's structure, with no search for lower forms. ", "notes": ["In HSE06 and r²SCAN the H that is given off ends bonded to N5, and not as a free atom.", "In HSE06 and r²SCAN the top is that of the reactants' approach, and F293–H294 breaks between later images, so no rates are given.", "In HSE06, HISS, LC-ωPBE, r²SCAN, r²SCAN+rVV10 and RPBE the end has an electron in the stack's own bands, or on atoms further from the site. Its energy then may depend on this thin cell, so no barrier or reaction energy uses it."], "conventions": "The reaction energy is the end's less the start's. Each is this route's own local minimum, with the reactants or the products side by side, and their lowest form can lie well under it. Atoms keep their numbers in the clean stack, but for added ones and the site's own H, which follow those, and z runs across the layers. Each near atom is given in one periodic image, so a bond may cross the cell's edge. An IAO charge is an atom's charge in our DFT code's intrinsic atomic orbitals.", "bonds_in_HSE06": {"broken": ["F293–H294"], "formed": ["N5–H294", "Si167–F293"]}, "barrier_eV": {"HSE06": 0.27, "HISS": 0.27, "LC-ωPBE": 0.27, "r²SCAN": 0.27, "r²SCAN+rVV10": 0.27, "RPBE": 0.26}, "eV over the neutral dangling bond alone and HF in the gas": {"start": {"HSE06": -0.09, "HISS": -0.18, "LC-ωPBE": -0.16, "r²SCAN": -0.32, "r²SCAN+rVV10": -0.51, "RPBE": 0.37}, "top": {"HSE06": 0.18, "HISS": 0.09, "LC-ωPBE": 0.11, "r²SCAN": -0.04, "r²SCAN+rVV10": -0.24, "RPBE": 0.62}}, "eV over the neutral passivated site alone and a free H atom": {"start": {"HSE06": 0.56, "HISS": 0.65, "LC-ωPBE": 0.68, "r²SCAN": 0.45, "r²SCAN+rVV10": 0.36, "RPBE": 0.6}, "top": {"HSE06": 0.83, "HISS": 0.92, "LC-ωPBE": 0.94, "r²SCAN": 0.73, "r²SCAN+rVV10": 0.63, "RPBE": 0.85}}, "reaction_energy_between_the_separated_parts_eV": {"HSE06": -0.65, "HISS": -0.83, "LC-ωPBE": -0.84, "r²SCAN": -0.77, "r²SCAN+rVV10": -0.87, "RPBE": -0.23}, "agreement_of_the_functionals": {"spread_of_the_barrier": "0.01 eV, or 4% of HSE06's barrier"}, "paths": {"HSE06": {"distance_along_it_angstrom": [0.0, 0.91, 1.74, 2.9, 3.84, 4.83, 5.89], "uncorrected_energy_eV": [0.0, 0.27, 0.14, -0.18, -0.33, -1.28, -2.43], "lengths_angstrom": {"N5–H294": [3.94, 3.43, 2.93, 1.78, 1.11, 1.02, 1.02], "Si167–F293": [3.66, 3.38, 3.39, 3.32, 2.76, 1.79, 1.61], "F293–H294": [0.99, 0.93, 0.94, 0.96, 1.4, 2.06, 3.02]}}, "r²SCAN": {"distance_along_it_angstrom": [0.0, 0.91, 1.75, 2.91, 3.77, 4.82, 5.84], "uncorrected_energy_eV": [0.0, 0.27, 0.15, -0.18, -0.34, -1.45, -2.53], "lengths_angstrom": {"N5–H294": [3.93, 3.41, 2.88, 1.72, 1.13, 1.02, 1.02], "Si167–F293": [3.65, 3.37, 3.37, 3.3, 2.81, 1.85, 1.61], "F293–H294": [1.01, 0.94, 0.94, 0.98, 1.38, 2.1, 3.03]}}}, "hydrogen's_vibrations_in_r²SCAN": {"moving_atoms_with_all_others_held": ["H294"], "harmonic_modes_per_cm": {"start": [1086, 1115, 2288], "top": ["576i", 720, 3616], "end": [934, 981, 3283]}, "zero_point_energy_to_add_eV": {"barrier": {"H": -0.01, "D": -0.007}, "reverse_barrier": {"H": -0.053, "D": -0.038}, "reaction_energy": {"H": 0.044, "D": 0.031}}}, "electrons_in_HSE06": {"gap of GaN, eV": 3.21, "start": {"iao_charges": {"F293": -0.52, "H294": 0.4, "Si167": 1.1}, "hirshfeld_spins": {"Si167": 0.57}, "localised orbitals over the valence edge of GaN": [{"eV": 1.59, "spin": "up", "filling": 1.0, "largest_shares": {"Si167": 0.48, "N8": 0.09, "N248": 0.09}}, {"eV": 4.37, "spin": "down", "filling": 0.0, "largest_shares": {"Si167": 0.34, "N8": 0.06}}]}, "top": {"iao_charges": {"F293": -0.47, "H294": 0.45, "Si167": 1.1}, "hirshfeld_spins": {"Si167": 0.56}, "localised orbitals over the valence edge of GaN": [{"eV": 1.61, "spin": "up", "filling": 1.0, "largest_shares": {"Si167": 0.48, "N8": 0.09, "N248": 0.09}}, {"eV": 4.39, "spin": "down", "filling": 0.0, "largest_shares": {"Si167": 0.33, "N8": 0.06, "N248": 0.05}}]}, "end": {"iao_charges": {"F293": -0.54, "H294": 0.32, "Si167": 1.6}, "hirshfeld_spins": {"Ga25": 0.02, "Ga28": 0.02, "Si221": 0.01, "N3": 0.01}}}, "ends_in_HSE06": {"start": [{"atom": "F293", "bonds_angstrom": {"H294": 0.987}}, {"atom": "H294", "bonds_angstrom": {"F293": 0.987}}, {"atom": "Si167", "bonds_angstrom": {"N8": 1.762, "N259": 1.764, "N248": 1.821}, "bond_angles_degrees": [108.8, 110.5, 113.2]}], "end": [{"atom": "F293", "bonds_angstrom": {"Si167": 1.61}}, {"atom": "H294", "bonds_angstrom": {"N5": 1.021}}, {"atom": "Si167", "bonds_angstrom": {"F293": 1.61, "N259": 1.735, "N8": 1.738, "N248": 1.768}, "bond_angles_degrees": [99.5, 107.0, 108.0, 110.9, 113.7, 116.3]}]}, "near_atoms_in_HSE06_angstrom": {"start": {"H294": [0.44, 0.7, -0.02], "F293": [0.58, -0.18, 0.42], "H164": [-0.93, 0.91, 1.59], "N175": [-2.18, -0.34, -0.69], "N256": [0.29, 2.14, -0.54], "H163": [2.12, 0.17, 1.64], "N271": [2.05, 0.26, -1.98], "N6": [-0.98, 0.94, 2.6], "Si216": [-1.14, 2.37, -1.66], "Si227": [1.42, -1.4, -2.38], "Si222": [1.97, 2.07, -1.44], "N11": [2.14, 0.15, 2.66], "Si196": [1.22, 3.14, 0.75], "N5": [-0.09, -2.16, 2.65], "Ga21": [-1.36, -0.9, 3.1], "N254": [-2.07, -2.86, 0.11], "N263": [2.69, 2.47, 0.17], "Ga23": [1.61, -1.66, 3.15], "Si167": [2.94, -2.96, 0.72], "N273": [2.57, -2.77, -2.0], "N259": [1.67, -4.08, 0.21], "N8": [2.99, -2.93, 2.48], "Si195": [2.05, -4.32, -1.45], "Ga18": [-0.56, -3.85, 3.2], "H174": [5.11, -0.41, 1.64], "N248": [4.53, -3.41, -0.04], "Si189": [4.27, -3.65, -1.77], "Ga26": [4.71, -2.36, 3.18], "Ga20": [2.55, -4.75, 3.13]}, "top, those over 0.1 Å from the start": {"H294": [0.0, 0.0, 0.0], "F293": [0.65, -0.49, 0.45]}, "end, those over 0.1 Å from the start": {"H294": [-0.13, -2.18, 1.53], "F293": [2.59, -1.52, 0.4]}}, "run_times": ["r²SCAN relaxation in our DFT code (292 atoms): 60 s on 16 vCPUs (AMD EPYC).", "r²SCAN single point with a search for lower states in our DFT code, 6 runs (291 to 293 atoms): 124 to 517 s each on 16 vCPUs (AMD EPYC, Intel Xeon).", "sketches of the reaction's routes from a model of springs: 3 s on 2 vCPUs (Intel Xeon).", "searches for saddles and their ends with a learned potential, and not DFT (293 atoms): 48 s on one shared H100.", "r²SCAN single point in our DFT code, 2 runs (293 atoms): 129 to 163 s each on 16 vCPUs (AMD EPYC, Intel Xeon 6975P-C).", "r²SCAN relaxation of a reaction's end in our DFT code, 6 runs (291 to 293 atoms): 215 to 521 s each on 16 vCPUs (AMD EPYC, AMD EPYC 9755, Intel Xeon, Intel Xeon 6975P-C).", "r²SCAN elastic band in our DFT code (293 atoms): 2,825 s on 32 vCPUs (AMD EPYC 9755).", "r²SCAN relaxation of a reaction's end in our DFT code, 3 runs (293 atoms): 15 to 40 s each on one H100.", "HSE06 relaxation in our DFT code (292 atoms): 520 s on 16 vCPUs (AMD EPYC).", "HSE06 single point with a search for lower states in our DFT code (292 atoms): 599 s on 32 vCPUs (AMD EPYC).", "HSE06 relaxation of a reaction's end in our DFT code, 2 runs (293 atoms): 825 to 859 s each on 32 vCPUs (AMD EPYC 9755).", "HSE06 elastic band in our DFT code (293 atoms): 264 s on one H100.", "HSE06 single point with a search for lower states in our DFT code, 4 runs (292 to 293 atoms): 40 to 58 s each on one H100.", "HSE06 relaxation of a reaction's end in our DFT code (291 atoms): 24 s on one H200.", "HSE06 single point with a search for lower states in our DFT code (291 atoms): 38 s on one H200.", "HSE06 relaxation of a reaction's end in our DFT code (292 atoms): 24 s on one H100.", "HISS single point with a search for lower states in our DFT code, 4 runs (292 to 293 atoms): 54 to 81 s each on one H100.", "HISS single point with a search for lower states in our DFT code (292 atoms): 620 s on 32 vCPUs (AMD EPYC).", "HISS single point with a search for lower states in our DFT code (291 atoms): 50 s on one H200.", "RPBE single point with a search for lower states in our DFT code, 6 runs (291 to 293 atoms): 113 to 452 s each on 16 vCPUs (AMD EPYC, Intel Xeon).", "r²SCAN+rVV10 single point with a search for lower states in our DFT code, 6 runs (291 to 293 atoms): 159 to 474 s each on 16 vCPUs (AMD EPYC, AMD EPYC 9755, Intel Xeon).", "LC-ωPBE single point with a search for lower states in our DFT code, 4 runs (292 to 293 atoms): 81 to 217 s each on one H100.", "LC-ωPBE single point with a search for lower states in our DFT code, 2 runs (291 to 292 atoms): 73 to 79 s each on one H200.", "r²SCAN displacements of hydrogen in our DFT code, 3 runs (293 atoms): 1,078 to 1,194 s each on 16 vCPUs (Intel Xeon)."]}